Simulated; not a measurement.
{"formula": "K3TlBr4", "space_group": "I4/mmm", "property": "relaxed structure and formation energy", "method": {"name": "r²SCAN+rVV10", "program": "our DFT code"}, "notes": ["A learned potential took the relaxation's first steps, and DFT finished it. No distortion of lower symmetry was looked for, except any that an order of spins or orbitals brings, so the crystal may be unstable against one.", "The values with spin–orbit coupling rest on a further run, with no atom moved. All the others leave it out. In our tests on six compounds, our DFT code and VASP differed by 0.01 eV per atom on average in the coupling's effect on the formation energy.", "The hull is built from a list of measured and predicted phases of these elements, in the same method. Most of those were relaxed by a learned potential and then loosely by DFT, which in a few left the potential's cell as it was.", "Without spin–orbit coupling, which lowers free atoms of Tl, Pb, Bi and Po, the cohesive energy is too high.", "A label such as K1 counts that element's sites, in the structure's order.", "The formation energy is relative to bcc K, hcp Tl and solid Br₂.", "Our list of phases has no other structure of this formula, so none was compared.", "Without spin–orbit coupling, the gap in r²SCAN+rVV10 of a halide of Tl or Pb is typically about 10% too narrow.", "With spin–orbit coupling a gap in r²SCAN+rVV10 is usually too narrow, so it needn't be nearer the real one than the gap without."], "values": {"formation_energy_eV_per_atom": -1.716, "energy_above_hull_meV_per_atom": 7, "cohesive_energy_eV_per_atom": 3.1, "band_gap_eV": 3.56, "gap_is_direct": false, "least_direct_gap_eV": 3.57, "density_g_per_cm3": 3.78, "volume_Å3_per_atom": 35.24, "magnetic_order": "none", "formation_energy_with_spin_orbit_eV_per_atom": -1.693, "band_gap_with_spin_orbit_eV": 2.99, "least_direct_gap_with_spin_orbit_eV": 2.99, "dimensions_of_bonding": 3, "is_polar": false, "nearest_neighbours_Å": {"K–Br": 3.24, "Tl–Br": 3.28}, "neighbours": {"K1": "6 Br (2 at 3.24 and 4 at 3.28 Å) [KBr₆ octahedron]", "K2": "6 Br at 3.28 Å [KBr₆ octahedron]", "Tl": "6 Br (4 at 3.28 and 2 at 3.32 Å) [TlBr₆ octahedron]", "Br1": "4 K at 3.28 Å and 2 Tl at 3.28 Å", "Br2": "5 K (1 at 3.24 and 4 at 3.28 Å) and 1 Tl at 3.32 Å"}, "lowest_mixture_of_other_formulas": [{"formula": "KBr", "space_group": "Fm-3m", "share_of_atoms": 0.75, "formation_energy_eV_per_atom": -1.979, "structure_is_from": "the Materials Project"}, {"formula": "TlBr", "space_group": "Pm-3m", "share_of_atoms": 0.25, "formation_energy_eV_per_atom": -0.954, "structure_is_from": "the Materials Project"}], "energy_above_that_mixture_meV_per_atom": 7}, "structure": {"cell": {"a": 6.555, "c": 13.122}, "sites": [["K", "2a", 0, 0, 0], ["K", "4d", 0, 0.5, 0.25], ["Tl", "2b", 0, 0, 0.5], ["Br", "4c", 0, 0.5, 0], ["Br", "4e", 0, 0, 0.2472]], "relaxed_in": "r²SCAN+rVV10", "before_relaxation": {"source": "a calculated one from the Alexandria database", "space_group": "I4/mmm", "cell": {"a": 6.702, "c": 13.42}, "sites": [["K", "2a", 0, 0, 0], ["K", "4d", 0, 0.5, 0.25], ["Tl", "2b", 0, 0, 0.5], ["Br", "4c", 0, 0.5, 0], ["Br", "4e", 0, 0, 0.2477]]}}, "notes_on_the_results": {"notes": ["Through its 6 Br, Tl shares corners with 4 Tl (Tl–Br–Tl 180°). That count leaves out K.", "The relaxed crystal is itself among the listed phases, one from Alexandria.", "No moments survive from a start with parallel spins.", "The band gap is indirect, from the zone-boundary point k = (0.5, 0.5, 0.5) to the zone-boundary point k = (0.5, 0.5, 0). At their nearest, the two edges' k-points lie 0.24 Å⁻¹ apart. The least direct gap lies at the zone-boundary point k = (0.5, 0.5, 0). Here k is in the reciprocal axes of the conventional cell."], "on_the_method": {"known_error": "On compounds with a large volume per atom in our tests, it missed measured formation enthalpies by 0.06 eV per atom and volumes by 1.7% on average. Its competing phases and elements may have used any of our builds. Put on one zero, their energies agreed within 0.13 meV per atom in nine of ten, but about one magnetic run in fifty ended in another state."}}, "run_times": {"relaxation_and_ground_state": ["The learned potential PET-MAD, first guess at the structure, which DFT may not use (8 atoms): 11 s on 4 vCPUs (AMD EPYC).", "Our DFT code, r²SCAN+rVV10 single point, 2 runs (8 atoms): 4 s (3×3×3 k-mesh) and 10 s (32 k-points, spin-polarised) on 4 vCPUs.", "Our DFT code, r²SCAN+rVV10 relaxation (8 atoms, 32 k-points, 6 steps): 9 s on 4 vCPUs (AMD EPYC).", "Our DFT code, r²SCAN+rVV10 relaxation (8 atoms, 147 k-points, 4 steps): 9 s on 16 vCPUs (Intel Xeon).", "Our DFT code, r²SCAN+rVV10 single point with band energies, 2 runs (8 atoms, 32 k-points): 6 s (bands at 18 k-points) and 8 s (bands at 41 k-points) on 4 vCPUs (AMD EPYC).", "Our DFT code, r²SCAN+rVV10+SOC single point with band energies, 2 runs (8 atoms, 3×3×3 k-mesh): 8 s (bands at 9 k-points) and 9 s (with a search for the band edges over many further k-points) on 16 vCPUs (Intel Xeon).", "Together these used 10 vCPU-minutes."]}}